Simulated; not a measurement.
{"formula": "HoCrB4", "space_group": "Pbam", "property": "surface energy and work function", "of": {"face": "(0 1 0)", "termination": "2 B, with Ho at 0.42 Å beneath it as cut"}, "method": {"name": "r²SCAN on a slab", "program": "our DFT code", "known_error": "In our r²SCAN tests on four faces of Fe and Ni, work functions were 0.25 to 1.0 eV too low, and Fe's mean surface energy matched measurement; other magnets' are untested."}, "notes": ["The slab was started in the crystal's magnetic order, and no other was tried at the face.", "The surface stress is rough: in our test on one face of a metal, it went from 0.8 to 1.9 N/m with the mesh and the thickness.", "The moments are sizes, for each element's outermost atoms, however deep those lie. Each is within a sphere whose radius is about 0.4 of its atom's shortest bond, so a change in that bond at the face changes the value by that alone.", "The cut breaks 39.3 Ho–B (2.64 to 2.71 Å), 9.8 B–B (1.82 Å), 9.8 Ho–Cr (3.04 Å) and 9.8 Ho–Ho (3.72 Å) bonds per nm², for the two new faces together.", "The slab is bare and stoichiometric. A learned potential (PET-OMat) chose its cut and starting positions, from which r²SCAN relaxed it. A reconstruction may have been missed, and no other thickness was tried.", "The remaining notes are on the crystal's structure and ground state.", "Ho is calculated as trivalent, with its 4f electrons held in the core, so their moment and levels are left out. Its PAW file is pslibrary's, regenerated with an added f projector that was set by agreement with VASP.", "r²SCAN can give a metal moments that are too large, or that the real one lacks, and can choose the wrong order."], "values": {"surface_energy_J_per_m2": 3.14, "work_function_eV": 4.3, "tensile_surface_stress_averaged_over_directions_N_per_m": 0.2, "outer_atoms_move_out_from_slab_middle_A": {"B": -0.12}, "moment_within_spheres_of_topmost_atoms_μB": {"Cr": 1.38}, "their_moment_within_spheres_in_the_crystal_μB": {"Cr": 1.62}}, "structure": {"cell": {"a": 5.92, "b": 11.447, "c": 3.439}, "sites": [["Ho", "4g", 0.1243, 0.1513, 0], ["Cr", "4g", 0.1265, 0.4172, 0], ["B", "4h", 0.0249, 0.6914, 0.5], ["B", "4h", 0.1134, 0.5467, 0.5], ["B", "4h", 0.1371, 0.9678, 0.5], ["B", "4h", 0.2171, 0.8153, 0.5]], "relaxed_in": "r²SCAN", "starting_structure": "a calculated one from the Materials Project", "slab": {"atoms": 24, "thickness_A": 11.4, "surface_cell": {"a": 3.44, "b": 5.92, "gamma": 90.0}}}, "ground_state": {"method": "r²SCAN", "program": "our DFT code", "energy_above_hull_meV_per_atom": 0, "magnetic_order_without_4f_moments": "antiferromagnetic"}, "run_times": {"this_property": ["The learned potential PET-OMat, first guess at the structure, which DFT may not use (24 atoms): 10 s on 4 vCPUs (AMD EPYC).", "The learned potential PET-OMat, screening and relaxations of candidate slabs, 4 runs: from 47 s (at most 96 atoms, 1 face) to 4.6 min (at most 96 atoms, 12 faces) on 16 vCPUs (AMD EPYC), summing to 9.4 min.", "Our DFT code, r²SCAN relaxation in a fixed cell, 3 runs (spin-polarised, cell with vacuum): from 74 s (24 atoms, 77 k-points, 6 steps) to 9.9 min (120 atoms, 16 k-points, 5 steps) on 16 vCPUs (AMD EPYC), summing to 14 min.", "Our DFT code, r²SCAN single point, 6 runs (spin-polarised): from 81 s (24 atoms, 880 k-points) to 12 min (120 atoms, 30 k-points, cell with vacuum) on 16 vCPUs (AMD EPYC), summing to 22 min.", "Together these used 12 vCPU-hours.", "These runs were for 3 cuts of its faces together."]}}